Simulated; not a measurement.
{"material": "amorphous SiO₂/largely crystalline HfO₂ with an oxide layer of 75% Sr and 25% In", "family": "dipole layers between amorphous silica and largely crystalline hafnia", "design": {"dopant": "Sr", "codopant": "In", "share": 25}, "added_cations_1e14_per_cm2": {"In": 1.81, "Sr": 5.44}, "method": "Learned potentials made this structure. NEP89 quenched the two films, and PET-MAD relaxed them, and then, with every mass set to 25 u, melted the middle of the stack at 5000 K, held it at 3200 K for 4.5 ps, cooled it to 1400 K in 9 ps and then to 100 K, and relaxed it. r²SCAN at 500 eV (PAW, Γ point, dipole correction) then relaxed it for up to 12 steps, towards 0.12 eV/Å. Atoms tagged 0 stayed where the potentials put them, and those tagged 2 moved as one body. The undoped stacks' and crystalline oxides' values were calculated beforehand in the DFT code, with the same PAW files. A threshold shift is the vacuum step of a blank, which is the same stack with a layer of HfO₂, less this stack's.", "check_against_measurements": "This method missed its check: for six elements, differences between mean shifts were 0.32 V off, where 0.25 was allowed and predicting no change gives 0.44. That supports a large change's direction, and not its size. The other quantities are unchecked. No measured shift was compared for In. Measured with Sr alone, in other stacks: the most negative of five caps of unknown dose (Kirsch et al., Applied Physics Letters, 2008), whose shifts were 0.25 to 0.6 V in size (Sivasubramani et al., VLSI Symposium 2007).", "limits": "There is no silicon channel, gate metal or fixed charge, and the layer was put at the interface by hand. The potentials have no explicit long-range electrostatics. PET-MAD's energies favour large dipoles more than r²SCAN's do, so it probably exaggerates differences between layers. The slab's free faces can set its gap. The melt's height is fixed by an assumed volume for each oxide, which the added thickness mostly repeats.", "note": "This is one small glass. Its step scatters from glass to glass by 0.6 to 1.2 V, depending on the layer, so only the mean of many is a prediction. A state's shares are as the DFT code divides it among the atoms, and another division would give other shares.", "zero_of_the_shifts": "The blank only adds HfO₂ to HfO₂, which should shift nothing, yet its vacuum step lies 0.26 ± 0.05 V from that of the stack with no layer, for an unknown cause. So the zero of these shifts is unsure by about that much, and those from the blank were mostly more negative than the measured ones.", "threshold_shift_of_all_cells_V": {"mean": -1.067, "standard_error": 0.08, "cells": 127, "mean_from_the_stack_with_no_layer": -0.805}, "r2SCAN": {"vacuum_step_hafnia_less_silica_eV": 0.299, "slab_gap_eV": 3.273, "highest_filled_state_shares": {"O": 0.95, "Si": 0.0, "Hf": 0.04, "Sr": 0.01, "In": 0.0}, "lowest_empty_state_shares": {"O": 0.54, "Si": 0.04, "Hf": 0.05, "Sr": 0.04, "In": 0.33}, "threshold_shift_V": -1.714, "largest_force_left_eV_per_angstrom": 0.113, "dopants": {"In": {"effective_coordination_number": 4.54, "oxygen_bond_angstrom": 2.088, "share_of_its_oxygens_on_Si": 0.5, "share_of_its_oxygens_on_Hf": 0.5}, "Sr": {"effective_coordination_number": 5.01, "oxygen_bond_angstrom": 2.499, "share_of_its_oxygens_on_Si": 0.48, "share_of_its_oxygens_on_Hf": 0.63}}, "Si_O_Si_bridges": 43, "oxygens_on_one_Si": 10, "O_O_bonds": 0}, "structure_from_the_learned_potentials": {"cell_angstrom": [10.5, 10.5, 29.0], "elements": "O O O O O Si Si O Si Si Si O Si Si O O O Si O Si Si O O Si Si Si O O O O O Si O O O O O O O O Si O O O Si O O O O O O O O Si O O O Si Si O Si Si Si O Si O Si O O O O O Hf O O O Hf O Hf O O O O O O O Hf O O O Hf Hf O O O O Hf O O O O O O Hf Hf O Hf O Hf O O Hf O O Hf Hf O O Hf O Hf O Hf O Hf O Hf O O Hf O Hf O O Hf O O O O O O O Hf Hf Sr Sr Sr O O O Sr O Sr O O In Sr In O O O", "tags": "10101100000011110010110100110001001100111010000101011100101101001011011021122222121211221221222121211111111222211122211221121112221212122121121111111111111111111", "positions_angstrom": [[10.448, 7.33, 10.608], [6.463, 9.793, 5.217], [10.079, 4.826, 13.083], [7.145, 3.904, 5.598], [5.212, 3.013, 13.111], [9.326, 0.683, 8.973], [5.062, 9.721, 6.055], [4.737, 3.018, 6.141], [2.286, 0.317, 6.134], [1.471, 7.931, 7.403], [6.609, 5.971, 8.49], [3.157, 4.156, 7.871], [1.587, 7.324, 10.342], [9.215, 3.96, 12.027], [1.574, 8.215, 8.981], [7.572, 3.951, 12.278], [5.326, 6.929, 8.115], [5.747, 4.28, 6.332], [2.304, 7.965, 11.581], [3.699, 2.698, 7.33], [9.688, 8.671, 11.08], [5.448, 3.481, 10.569], [3.79, 0.089, 5.498], [5.978, 3.975, 12.051], [8.681, 3.822, 6.166], [6.807, 9.943, 8.484], [9.869, 9.996, 10.005], [0.946, 0.555, 13.544], [4.597, 8.189, 5.945], [6.177, 4.528, 7.883], [0.676, 4.201, 8.51], [4.231, 2.516, 10.096], [8.748, 3.639, 7.785], [8.982, 10.395, 5.278], [9.86, 2.468, 12.184], [6.78, 6.362, 10.064], [1.889, 9.407, 6.846], [8.011, 6.479, 7.769], [9.935, 2.072, 9.575], [7.697, 0.706, 9.008], [2.158, 4.44, 9.116], [4.516, 2.015, 8.549], [3.826, 7.157, 13.779], [9.978, 0.842, 7.494], [9.97, 1.032, 5.878], [5.452, 10.163, 7.594], [8.366, 7.775, 5.455], [2.698, 3.207, 10.083], [2.732, 6.909, 7.151], [0.935, 8.89, 14.95], [0.962, 0.732, 5.27], [2.438, 2.885, 12.822], [3.988, 1.426, 11.319], [10.478, 9.814, 13.987], [9.45, 2.54, 5.518], [2.49, 1.681, 7.008], [8.161, 8.289, 11.282], [7.912, 9.303, 5.796], [6.71, 7.854, 10.766], [6.326, 9.027, 9.715], [9.066, 6.73, 6.509], [5.273, 6.78, 13.18], [4.341, 6.862, 6.806], [4.889, 5.607, 5.901], [3.852, 2.107, 12.922], [9.337, 5.275, 5.828], [9.75, 3.638, 9.064], [3.93, 1.038, 14.075], [0.046, 7.358, 6.84], [2.158, 5.82, 9.933], [9.309, 4.4, 10.411], [7.828, 9.237, 7.429], [9.613, 9.372, 22.243], [0.817, 4.13, 18.291], [8.662, 4.053, 17.619], [0.226, 0.622, 21.964], [6.944, 7.622, 23.334], [5.793, 2.372, 23.773], [4.353, 2.37, 22.254], [2.985, 9.364, 23.716], [1.16, 7.768, 17.878], [0.541, 5.872, 23.779], [9.511, 5.667, 20.172], [5.793, 5.875, 23.773], [8.401, 0.709, 18.213], [9.574, 2.358, 20.108], [6.945, 4.123, 23.339], [2.984, 5.867, 23.727], [4.117, 9.141, 20.128], [0.226, 4.12, 21.967], [9.61, 2.372, 22.246], [2.441, 7.89, 19.742], [2.948, 0.62, 21.768], [5.473, 4.12, 21.958], [2.984, 2.362, 23.732], [6.849, 8.926, 19.513], [9.612, 5.872, 22.242], [1.652, 1.856, 19.602], [0.541, 2.369, 23.783], [6.037, 7.142, 17.241], [4.542, 5.878, 20.168], [4.031, 2.587, 20.131], [1.503, 3.122, 15.654], [5.338, 4.026, 19.135], [1.816, 9.466, 16.917], [6.081, 6.724, 14.585], [10.49, 0.669, 19.286], [5.474, 7.618, 21.948], [4.356, 5.868, 22.253], [2.951, 7.608, 21.768], [8.232, 2.376, 23.711], [5.593, 7.372, 19.181], [9.058, 10.148, 14.653], [1.828, 5.968, 19.727], [1.693, 7.617, 23.353], [1.691, 4.117, 23.359], [8.201, 4.122, 21.754], [3.457, 8.951, 15.81], [1.93, 5.841, 17.603], [8.201, 0.626, 21.754], [6.942, 0.623, 23.337], [6.859, 5.532, 19.206], [3.423, 0.598, 19.451], [8.232, 9.373, 23.704], [2.167, 3.801, 19.831], [3.008, 0.499, 17.499], [7.061, 0.518, 19.668], [2.948, 4.11, 21.775], [0.542, 9.37, 23.78], [4.358, 9.368, 22.245], [0.357, 5.733, 16.179], [1.693, 0.618, 23.355], [3.321, 4.277, 18.309], [0.229, 7.623, 21.959], [8.449, 4.085, 19.597], [5.793, 9.372, 23.767], [8.233, 5.876, 23.706], [1.698, 9.759, 19.349], [8.203, 7.62, 21.752], [5.347, 0.68, 18.854], [9.618, 9.634, 20.152], [5.471, 0.622, 21.952], [10.379, 3.893, 16.589], [4.462, 7.29, 15.948], [1.199, 1.286, 11.165], [1.422, 6.269, 13.989], [8.967, 7.654, 19.111], [10.261, 9.099, 12.518], [3.666, 7.442, 18.169], [5.61, 3.676, 17.25], [7.076, 5.081, 16.181], [9.295, 2.639, 15.326], [3.76, 2.432, 16.244], [3.128, 5.859, 15.99], [5.359, 5.421, 12.328], [8.979, 0.851, 16.267], [3.123, 9.418, 13.389], [0.553, 2.624, 13.911], [5.734, 7.904, 12.058], [0.267, 0.281, 17.254], [6.835, 2.74, 19.761]]}, "structure_after_r2SCAN": {"cell_angstrom": [10.5, 10.5, 29.0], "elements": "O O O O O Si Si O Si Si Si O Si Si O O O Si O Si Si O O Si Si Si O O O O O Si O O O O O O O O Si O O O Si O O O O O O O O Si O O O Si Si O Si Si Si O Si O Si O O O O O Hf O O O Hf O Hf O O O O O O O Hf O O O Hf Hf O O O O Hf O O O O O O Hf Hf O Hf O Hf O O Hf O O Hf Hf O O Hf O Hf O Hf O Hf O Hf O O Hf O Hf O O Hf O O O O O O O Hf Hf Sr Sr Sr O O O Sr O Sr O O In Sr In O O O", "tags": "10101100000011110010110100110001001100111010000101011100101101001011011021122222121211221221222121211111111222211122211221121112221212122121121111111111111111111", "positions_angstrom": [[10.456, 7.312, 10.571], [6.463, 9.793, 5.217], [10.057, 4.836, 13.031], [7.145, 3.904, 5.598], [5.194, 2.997, 13.077], [9.316, 0.686, 8.97], [5.062, 9.721, 6.055], [4.737, 3.018, 6.141], [2.286, 0.317, 6.134], [1.471, 7.931, 7.403], [6.609, 5.971, 8.49], [3.157, 4.156, 7.871], [1.593, 7.319, 10.328], [9.207, 3.944, 12.001], [1.579, 8.217, 8.97], [7.564, 3.911, 12.243], [5.326, 6.929, 8.115], [5.747, 4.28, 6.332], [2.319, 7.984, 11.541], [3.699, 2.698, 7.33], [9.699, 8.652, 11.052], [5.443, 3.478, 10.541], [3.79, 0.089, 5.498], [5.973, 3.956, 12.029], [8.681, 3.822, 6.166], [6.807, 9.943, 8.484], [9.85, 9.972, 9.961], [0.954, 0.523, 13.536], [4.597, 8.189, 5.945], [6.177, 4.528, 7.883], [0.676, 4.201, 8.51], [4.229, 2.509, 10.092], [8.748, 3.639, 7.785], [8.982, 10.395, 5.278], [9.879, 2.463, 12.126], [6.784, 6.36, 10.056], [1.889, 9.407, 6.846], [8.011, 6.479, 7.769], [9.939, 2.066, 9.563], [7.686, 0.721, 8.984], [2.158, 4.429, 9.12], [4.516, 2.015, 8.549], [3.831, 7.112, 13.747], [9.978, 0.842, 7.494], [9.97, 1.032, 5.878], [5.452, 10.163, 7.594], [8.366, 7.775, 5.455], [2.692, 3.188, 10.067], [2.732, 6.909, 7.151], [0.994, 8.821, 14.881], [0.962, 0.732, 5.27], [2.44, 2.828, 12.735], [4.009, 1.392, 11.277], [10.513, 9.755, 13.962], [9.45, 2.54, 5.518], [2.49, 1.681, 7.008], [8.179, 8.264, 11.27], [7.912, 9.303, 5.796], [6.72, 7.845, 10.771], [6.344, 9.021, 9.712], [9.066, 6.73, 6.509], [5.279, 6.74, 13.164], [4.341, 6.862, 6.806], [4.889, 5.607, 5.901], [3.854, 2.07, 12.881], [9.337, 5.275, 5.828], [9.752, 3.63, 9.063], [3.933, 1.005, 14.033], [0.046, 7.358, 6.84], [2.165, 5.816, 9.919], [9.279, 4.399, 10.384], [7.828, 9.237, 7.429], [9.718, 9.265, 22.146], [0.879, 3.996, 18.225], [8.696, 3.821, 17.535], [0.33, 0.515, 21.866], [7.049, 7.515, 23.237], [5.898, 2.265, 23.676], [4.458, 2.263, 22.156], [3.09, 9.256, 23.618], [1.224, 7.679, 17.814], [0.646, 5.765, 23.682], [9.595, 5.556, 20.066], [5.898, 5.768, 23.676], [8.472, 0.585, 18.162], [9.638, 2.252, 20.017], [7.05, 4.016, 23.242], [3.088, 5.76, 23.63], [4.216, 9.014, 20.014], [0.331, 4.013, 21.869], [9.715, 2.265, 22.149], [2.51, 7.78, 19.659], [3.052, 0.513, 21.671], [5.578, 4.013, 21.86], [3.089, 2.256, 23.635], [6.936, 8.878, 19.504], [9.716, 5.765, 22.145], [1.728, 1.75, 19.542], [0.646, 2.262, 23.686], [6.113, 7.24, 17.189], [4.647, 5.799, 20.068], [4.116, 2.501, 20.018], [1.591, 3.223, 15.518], [5.404, 3.99, 19.036], [1.882, 9.434, 16.898], [6.094, 6.639, 14.556], [10.568, 0.575, 19.215], [5.579, 7.511, 21.851], [4.461, 5.761, 22.156], [3.056, 7.501, 21.67], [8.337, 2.269, 23.614], [5.655, 7.364, 19.133], [9.083, 10.012, 14.635], [1.903, 5.865, 19.656], [1.798, 7.51, 23.255], [1.796, 4.01, 23.262], [8.306, 4.015, 21.657], [3.518, 8.902, 15.774], [1.943, 5.744, 17.544], [8.306, 0.519, 21.657], [7.046, 0.516, 23.239], [6.96, 5.473, 19.035], [3.517, 0.52, 19.35], [8.337, 9.266, 23.607], [2.242, 3.692, 19.76], [3.071, 0.486, 17.405], [7.117, 0.461, 19.609], [3.053, 4.003, 21.678], [0.647, 9.263, 23.683], [4.463, 9.261, 22.148], [0.285, 5.667, 16.189], [1.798, 0.511, 23.257], [3.374, 4.197, 18.233], [0.334, 7.516, 21.861], [8.521, 3.978, 19.515], [5.898, 9.265, 23.669], [8.338, 5.769, 23.609], [1.814, 9.67, 19.191], [8.308, 7.513, 21.654], [5.43, 0.586, 18.739], [9.771, 9.499, 20.062], [5.576, 0.515, 21.854], [10.421, 3.788, 16.544], [4.482, 7.232, 15.942], [1.204, 1.207, 11.152], [1.398, 6.228, 14.032], [9.019, 7.551, 19.033], [10.298, 9.106, 12.458], [3.722, 7.326, 18.081], [5.672, 3.721, 17.138], [7.21, 5.21, 16.28], [9.411, 2.506, 15.237], [3.817, 2.463, 16.182], [3.116, 5.816, 15.923], [5.353, 5.406, 12.271], [8.998, 0.765, 16.213], [3.147, 9.376, 13.382], [0.584, 2.594, 13.853], [5.752, 7.887, 12.062], [0.331, 0.24, 17.167], [6.877, 2.677, 19.672]]}, "run_times": ["melt and quench of 2 cells with the learned potential PET-MAD, 64 runs (161 atoms): 3,834 to 8,552 s each on 4 vCPUs (AMD EPYC).", "r²SCAN relaxation, 128 runs (161 atoms): 103 to 1,333 s each on 16 vCPUs (AMD EPYC, Intel Xeon).", "HSE06 single point, 4 runs (161 atoms): 414 to 574 s each on 16 vCPUs (AMD EPYC)."]}